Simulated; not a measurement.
{"formula": "NaH2ICl8", "space_group": "C2/m", "property": "band gap", "method": {"name": "HSE06, without phonons or spin–orbit coupling, but for the values that name the coupling", "program": "dft", "known_error": "In our tests on 150 semiconductors to which it gave 1 to 4 eV, HSE06 missed the measured gap by 0.3 eV on average, and was up to about 1 eV too narrow in ionic ones."}, "notes": ["HSE06's band edges were sought on its k-mesh, at points where the ground state's bands lie at or near their edges, and where its own levels pointed to a narrower gap. So a place that symmetry doesn't fix is usually taken from those bands, and is only rough.", "The change that spin–orbit coupling makes to the gap is from HSE06 made self-consistent with it.", "In our tests on 16 gaps under 4 eV, HSE06 with the coupling was 0.2 eV narrower than measured on average, and it can be 1 eV narrower in an ionic crystal.", "Coordinates of k are in the reciprocal axes of the conventional cell."], "caution": "The crystal's structure or ground state is in some doubt; see the notes after the results.", "structure": {"cell": {"a": 10.067, "b": 7.525, "c": 7.764, "beta": 91.74}, "sites": [["Na", "2a", 0, 0, 0], ["H", "4i", 0.2781, 0, 0.8128], ["I", "2c", 0, 0, 0.5], ["Cl", "4i", 0.2467, 0, 0.5101], ["Cl", "4i", 0.2825, 0, 0.9804], ["Cl", "8j", 0.0016, 0.2355, 0.7278]], "relaxed_in": "r²SCAN+rVV10", "starting_structure": "a calculated one from the Alexandria database"}, "values": {"band_gap_eV": 3.12, "gap_type": "indirect", "valence_top_at": "zone-boundary point k = (0.5, 0.5, −0.5)", "conduction_bottom_at": "zone-boundary point k = (1, 0, −0.5)", "least_direct_gap_eV": 3.25, "least_direct_gap_at": "near k = (0.01, 0.43, 0)", "band_gap_with_spin_orbit_eV": 2.89, "least_direct_gap_with_spin_orbit_eV": 2.96}, "ground_state": {"method": "r²SCAN+rVV10", "program": "dft", "energy_above_hull_meV_per_atom": 14, "band_gap_eV": 2.6, "band_gap_with_spin_orbit_eV": 2.39, "magnetic_order": "none"}, "notes_on_the_results": {"notes": ["The remaining notes are on the crystal's structure and ground state.", "The crystal's relaxation moved far from the starting structure.", "The crystal's relaxation began in space group P-1 with 12 atoms in the primitive cell, and ended within 0.03 Å of the higher symmetry of space group C2/m."]}, "run_times": {"this_property": ["HSE06 single point with band energies, 2 runs (12 atoms): 8 s (18 k-points, bands at 4 k-points) and 22 s (45 k-points, bands at 11 k-points) on 16 vCPUs (Intel Xeon).", "HSE06+SOC single point with band energies (12 atoms, 18 k-points, bands at 4 k-points): 1.8 min on 16 vCPUs (Intel Xeon).", "Together these used 37 vCPU-minutes."]}}